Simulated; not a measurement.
{"formula": "Na2LiAg3Cl6", "space_group": "C2/m", "property": "refractive index and optical absorption", "method": {"name": "r²SCAN by independent particles, moved to HSE06's gap, without excitons, local fields, phonons or spin–orbit coupling", "program": "dft", "known_error": "In our tests on 54 crystals with direct gaps over 1.2 eV, it missed the refractive index measured below the gap by 3% on average, while Abbe numbers were about a quarter too high, and absorption near the edge was often only half the measured."}, "notes": ["The onsets rest on HSE06's gap, which is too narrow in such halides, and leave out excitons, which lower a real edge and so take back part of that error. In our tests on five, that gap lay from 1.5 eV under the measured edge of absorption to 0.3 above it.", "The remaining notes are on the crystal's structure and ground state.", "r²SCAN puts Cu's and Ag's filled d levels too high, so such a compound's gap is typically 1 to 2 eV too narrow, and can close."], "structure": {"cell": {"a": 6.771, "b": 11.741, "c": 6.709, "beta": 109.63}, "sites": [["Na", "4g", 0, 0.3335, 0], ["Li", "2a", 0, 0, 0], ["Ag", "2d", 0, 0.5, 0.5], ["Ag", "4h", 0, 0.1686, 0.5], ["Cl", "4i", 0.237, 0, 0.7627], ["Cl", "8j", 0.2426, 0.1603, 0.2465]], "relaxed_in": "r²SCAN", "starting_structure": "a calculated one from the Alexandria database"}, "values": {"refractive_index_at_long_wavelengths": 1.81, "electronic_permittivity": 3.28, "refractive_index_at_589_nm": 1.84, "birefringence_at_long_wavelengths": 0.002, "birefringence_at_589_nm": 0.003, "abbe_number": 39, "onset_of_direct_absorption_at_1_per_μm_eV": 4.88, "onset_above_band_gap_eV": 0.81, "onset_of_direct_absorption_at_10_per_μm_eV": 5.81, "direct_absorption_at_589_nm_per_μm": 0, "efficiency_of_an_ideal_solar_cell_0.5_μm_thick_by_direct_absorption_percent": 0.0}, "ground_state": {"method": "r²SCAN", "program": "dft", "energy_above_hull_meV_per_atom": 17, "magnetic_order": "none"}, "notes_on_the_results": {"notes": ["Every transition is moved up by 0.98 eV, which makes the least direct gap 4.25 eV, as in HSE06. The band gap in HSE06 is 4.08 eV, and without phonons nothing is absorbed between the two.", "The transition across r²SCAN's least direct gap, at Γ, is forbidden or nearly so: its Kane energy 2|p|²/m is under 0.01 eV. The first transition at that point whose mean Kane energy is 1 eV or more lies 1.47 eV higher.", "Direct absorption that is under 1 per μm, but can still matter in a thick piece, begins at the least direct gap of 4.25 eV.", "Some polarisation reaches 1 per μm at 4.77 eV, and at 4.99 eV all of them do, a spread of 0.22 eV. The first polarisation lies perpendicular to the ab plane and the last along a, 89° apart.", "Up to 11 eV, the mean ε₂, smoothed by 0.1 eV, has peaks of 5.3 at 8.3 eV and 4.2 at 9.9 eV."]}, "run_times": {"this_property": ["HSE06 single point with band energies (12 atoms, 3×3×3 k-mesh, bands at 5 k-points): 22 s on 16 vCPUs (Intel Xeon).", "r²SCAN single point with independent-particle optics (12 atoms, 80 k-points, 109 bands, k·p interpolation between the k-points): 2.0 min on 4 vCPUs (Intel Xeon).", "r²SCAN single point with independent-particle optics (12 atoms, 80 k-points, 1 k-point for the optics, 23 empty bands): 42 s on 4 vCPUs (Intel Xeon).", "Together these used 17 vCPU-minutes."]}}